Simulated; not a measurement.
{"formula": "Sr2AuGa7", "space_group": "P-4m2", "property": "plasma frequency and Fermi velocity", "method": {"name": "r²SCAN", "program": "The DFT code and BoltzTraP2 26.3.1", "known_error": "In our tests on 28 metals, its plasma frequencies missed the measured ones by 13% in the median and were mostly too high, most of all in the magnets Fe and FeSn, at 1.7 and 2.6 times the measured."}, "notes": ["BoltzTraP2 interpolated the bands from 4301 irreducible k-points. The sums over the Fermi surface are at 300 K, without spin–orbit coupling. The plasma frequency is Drude's, unscreened. All electrons are taken to have one mean free path λ, which isn't calculated. Correlations that make electrons heavier are left out."], "values": {"plasma_frequency_eV": 4.67, "rms_fermi_velocity_1e5_m_per_s": 7.75, "resistivity_times_mean_free_path_1e-16_ohm_m2": 18.6, "lowest_plasma_frequency_eV": 3.18, "highest_plasma_frequency_eV": 5.26, "resistivity_times_mean_free_path_along_best_axis_1e-16_ohm_m2": 15.2, "resistivity_times_mean_free_path_along_worst_axis_1e-16_ohm_m2": 34.2}, "structure": {"cell": {"a": 4.411, "c": 10.77}, "sites": [["Sr", "2g", 0, 0.5, 0.2494], ["Au", "1a", 0, 0, 0], ["Ga", "1b", 0.5, 0.5, 0], ["Ga", "1c", 0.5, 0.5, 0.5], ["Ga", "1d", 0, 0, 0.5], ["Ga", "2g", 0, 0.5, 0.6325], ["Ga", "2g", 0, 0.5, 0.868]], "relaxed_in": "r²SCAN", "starting_structure": "a calculated one from the Alexandria database"}, "ground_state": {"method": "r²SCAN", "program": "dft", "energy_above_hull_meV_per_atom": 20, "magnetic_order": "none"}, "notes_on_the_results": {"notes": ["The plasma frequency is 5.26 eV in the ab plane and 3.18 along c, with a root mean square of 4.67. On their own k-mesh, these sums have 0.29 states per eV and atom at the Fermi level.", "The resistivity times λ is 15.2 × 10⁻¹⁶ Ω m² in the ab plane and 34.2 along c, with a harmonic mean of 18.6.", "The remaining notes are on the crystal's structure and ground state.", "Another structure of this formula, one built by analogy with a form of Ca₂AuGa₇, in space group P4mm, lies 19 meV per atom below the crystal."]}, "run_times": {"this_property": ["r²SCAN single point with band energies (10 atoms, 256 k-points, bands at 50 k-points): 26 s on 4 vCPUs (AMD EPYC).", "r²SCAN single point with band energies, 11 runs (10 atoms, 256 k-points): from 12 s (bands at 105 k-points) to 1.8 min (bands at 2,151 k-points) on 16 vCPUs, summing to 8.2 min.", "BoltzTraP2, band interpolation and Boltzmann transport, 5 runs (10 atoms, 4 bands): from 6 s (50 irreducible k-points) to 27 s (1,560 irreducible k-points) on 4 vCPUs (AMD EPYC), summing to 62 s.", "BoltzTraP2, band interpolation and Boltzmann transport (10 atoms, 4 bands, 4,301 irreducible k-points): 3.1 min on 32 vCPUs (AMD EPYC).", "Together these used 4.0 vCPU-hours."]}}